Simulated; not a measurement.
{"material": "amorphous Bi₅₃Ga₂₁Ta₁₈Pb₈ oxide", "family": "optical oxide films and glasses", "design": {"base": "Bi", "second": "Ta", "second_percent": 18, "third": "Ga", "third_percent": 21, "fourth": "Pb", "fourth_percent": 8}, "nominal_atomic_percent": {"Bi": 20.08, "Ga": 7.95, "O": 62.12, "Pb": 3.03, "Ta": 6.82}, "method": "One cell of this glass, which learned potentials quenched from the melt and DFT then relaxed. One cell's values scatter about the glass's. Springs kept the hot anions from pairing. So fast a quench leaves more disorder than a real glass has, and the composition may really crystallise or unmix. VASP then calculated the cells in r²SCAN+rVV10 at one k-point, without spin. A cell counts as relaxed if no force is over 0.15 eV/Å. A learned potential proposes how the ions follow a strain or a field, and directions in which it slides are pinned. That can leave one cell's modulus a fifth too high. The moduli are Voigt's averages, an upper bound. Neighbours are counted within 1.32 times the cation's usual distance to its three nearest anions, and their means are over the cations. The mean bond length averages each kind of bond's median. The formation energy is from the elements' crystals and molecules, whose runs had their own cutoff and k-meshes, with no correction. The electrons' responses are plain r²SCAN's. ε∞ and the Born charges are from our DFT code, by perturbation theory on a 3×3×3 mesh, and the ions' part of κ from its r²SCAN+rVV10 forces at one k-point. For the charges and the ions' part, our DFT code first relaxed each cell's atoms and volume again, in r²SCAN+rVV10. ε∞, the other values and any relaxed structure shown are of the cells as VASP had relaxed them. The spectrum is VASP's, of independent electrons on a 2×2×2 mesh, with the empty bands raised by HSE06's shift. Tauc's line is fitted where α is 30,000 to 200,000 per cm, and no gap is given where it ends well below the cells' lowest transitions. The index is at 633 nm, from our DFT code's ε∞, with that spectrum's dispersion.", "check_against_measurements": {"summary": "Against measurements on dense films and bulk glasses of oxides and oxynitrides, this method's mean error, and its root-mean-square error in a change, were: density 1% low and 5% (45 cases); Young's modulus 18% low and 21% (29 cases); index 1% high and 3% (34 cases); dielectric constant κ 3% low and 37% (76 cases); Tauc gap 13% low and 23% (31 cases, and 1 with no value). Over amorphous materials of all sorts, they were 1% high and 2% for 50 bond lengths, and 1% high and 13% for 53 coordination numbers. No formation energy or thermal conductivity was compared. Those cases had ε∞, the Born charges and the forces from VASP, so the index and κ with our DFT code's haven't been compared with measurements.", "properties": {"density": {"bar": "met", "least_change_taken_as_resolved": "12%"}, "Young's modulus": {"bar": "missed, with an error in a change of 21% (23% among films), against a bar of 11% and 64% for predicting no change", "least_change_taken_as_resolved": "26%"}, "refractive index": {"bar": "missed, with an error in a change of 4.1% among films, against a bar of 3.5% and 19% for predicting no change", "least_change_taken_as_resolved": "7%"}, "dielectric constant κ": {"bar": "missed, with an error in a change of 37% (45% among films), against a bar of 15% and 90% for predicting no change", "least_change_taken_as_resolved": "57%"}, "Tauc gap": {"bar": "missed, with an error in a change of 23%, against a bar of 9% and 39% for predicting no change", "least_change_taken_as_resolved": "26%"}, "mean bond length": {"bar": "missed, with an error in a change of 2.7% among films, against a bar of 2% and 22% for predicting no change", "least_change_taken_as_resolved": "4%"}, "mean coordination number": {"bar": "missed, with an error in a change of 13% (15% among films), against a bar of 10% and 69% for predicting no change", "least_change_taken_as_resolved": "17%"}}}, "atoms_in_the_cell": {"Bi": 19, "Ga": 8, "O": 61, "Pb": 3, "Ta": 7}, "density_g_per_cm3": 7.713, "youngs_modulus_gpa": null, "mean_coordination": 5.054, "mean_bond_length_angstrom": 2.162, "formation_energy_ev_per_atom": -1.868, "static_dielectric_constant": 22.718, "refractive_index": 2.226, "tauc_gap_ev": 3.554, "bulk_modulus_gpa": null, "shear_modulus_gpa": null, "electronic_dielectric_constant": 4.66, "hse06_gap_between_levels_at_gamma_ev": 3.702, "failures": [], "structure_from_the_learned_potential": {"cubic_cell_side_angstrom": 11.771, "positions_angstrom": {"Bi": [[3.852, 6.536, 5.14], [7.121, 10.14, 1.261], [8.997, 6.865, 0.417], [3.173, 1.189, 9.807], [8.011, 6.668, 7.35], [11.156, 0.315, 10.395], [10.28, 10.644, 3.008], [1.717, 2.767, 1.376], [8.428, 9.458, 9.859], [6.486, 3.508, 8.607], [8.041, 1.827, 2.114], [6.099, 9.935, 4.557], [7.803, 0.144, 6.674], [2.421, 6.001, 10.766], [0.915, 6.203, 2.739], [1.155, 8.631, 9.111], [8.808, 3.995, 5.096], [5.829, 5.27, 1.378], [2.257, 9.752, 4.665]], "Ga": [[9.431, 3.296, 10.945], [4.924, 10.317, 10.913], [11.065, 1.111, 5.306], [0.784, 3.594, 9.663], [10.625, 6.178, 9.569], [10.445, 10.651, 7.6], [5.474, 2.204, 0.237], [1.967, 3.272, 6.698]], "O": [[11.731, 4.889, 8.693], [2.242, 0.597, 2.346], [3.865, 2.272, 1.284], [3.487, 2.85, 5.768], [1.704, 4.279, 2.856], [7.931, 8.415, 2.883], [9.192, 7.379, 10.112], [2.133, 3.071, 8.544], [2.011, 9.414, 0.551], [0.731, 1.863, 6.287], [7.892, 4.372, 6.985], [11.596, 11.247, 6.219], [10.656, 4.359, 5.889], [10.827, 0.831, 3.535], [3.809, 10.433, 3.185], [9.878, 5.055, 10.988], [5.448, 6.657, 3.694], [4.796, 8.481, 11.151], [0.806, 7.451, 7.428], [3.933, 10.96, 9.57], [2.362, 6.527, 0.998], [0.26, 7.109, 10.381], [8.822, 9.991, 7.147], [1.714, 4.022, 11.24], [6.113, 0.91, 1.476], [1.002, 0.387, 8.854], [5.441, 11.09, 6.243], [6.734, 8.351, 9.206], [6.73, 3.448, 0.752], [1.589, 4.985, 6.278], [2.682, 0.044, 5.361], [9.97, 0.451, 8.492], [7.654, 5.558, 2.64], [4.061, 8.569, 5.517], [4.243, 7.059, 8.791], [1.335, 0.479, 11.613], [6.869, 8.129, 5.496], [6.007, 1.96, 6.561], [9.296, 2.1, 0.51], [8.557, 6.175, 5.15], [5.196, 2.11, 10.239], [2.082, 10.045, 7.277], [6.735, 10.7, 10.972], [3.381, 0.883, 7.595], [8.29, 2.93, 9.514], [6.933, 6.569, 0.078], [10.085, 6.477, 7.7], [11.159, 9.746, 9.039], [6.719, 5.627, 9.085], [4.897, 1.046, 3.961], [11.705, 6.73, 4.845], [0.806, 10.195, 3.048], [9.389, 1.696, 5.885], [8.598, 11.528, 1.837], [8.61, 9.065, 0.255], [2.516, 7.205, 3.671], [11.156, 2.522, 10.31], [4.64, 5.624, 11.147], [4.227, 11.159, 0.67], [7.814, 11.24, 4.704], [11.156, 10.833, 1.027]], "Pb": [[10.106, 2.769, 7.915], [4.492, 9.428, 7.757], [3.737, 8.287, 1.493]], "Ta": [[5.589, 6.95, 10.017], [7.348, 7.008, 3.904], [4.136, 0.369, 2.301], [1.256, 10.918, 1.268], [4.46, 1.25, 5.841], [11.75, 5.975, 6.507], [1.639, 0.074, 7.08]]}}, "structure_relaxed_by_dft": {"cubic_cell_side_angstrom": 11.675, "positions_angstrom": {"Bi": [[3.745, 6.454, 5.345], [6.924, 10.172, 1.273], [8.965, 6.868, 0.444], [3.1, 1.22, 9.7], [8.106, 7.291, 7.316], [11.059, 0.241, 10.221], [10.131, 10.497, 2.82], [1.478, 2.666, 1.35], [8.371, 9.556, 9.885], [6.568, 3.55, 8.546], [7.892, 1.897, 2.203], [6.05, 9.894, 4.533], [7.738, 0.349, 6.624], [2.458, 5.899, 10.708], [0.879, 6.133, 2.748], [1.355, 8.603, 9.081], [8.817, 4.032, 5.079], [5.771, 5.258, 1.394], [2.159, 9.582, 4.624]], "Ga": [[9.438, 3.333, 10.961], [4.783, 10.205, 10.801], [10.951, 1.031, 5.171], [0.768, 3.559, 9.558], [10.59, 6.234, 9.488], [10.381, 10.35, 7.479], [5.324, 2.182, 0.237], [1.938, 3.267, 6.545]], "O": [[11.606, 4.863, 8.597], [2.068, 0.547, 2.276], [3.691, 2.235, 1.277], [3.519, 2.856, 5.681], [1.476, 4.13, 2.888], [7.599, 8.432, 2.963], [9.185, 7.47, 10.05], [2.107, 3.082, 8.4], [2.031, 9.162, 0.454], [0.734, 1.83, 6.093], [8.103, 3.977, 7.043], [11.475, 11.077, 6.094], [10.677, 4.362, 5.913], [10.735, 0.759, 3.393], [3.636, 10.293, 3.073], [9.854, 5.119, 10.915], [5.4, 6.357, 3.91], [4.801, 8.383, 11.118], [1.111, 7.384, 7.355], [3.789, 10.836, 9.446], [2.4, 6.35, 1.078], [0.377, 7.071, 10.302], [8.848, 9.361, 7.275], [1.718, 3.919, 11.139], [5.953, 0.874, 1.468], [0.935, 0.508, 8.681], [5.38, 11.06, 6.241], [6.713, 8.371, 9.152], [6.607, 3.382, 0.83], [1.655, 5.005, 6.123], [2.686, 0.023, 5.26], [9.7, 0.238, 8.231], [7.657, 5.587, 2.628], [4.012, 8.562, 5.44], [4.214, 6.992, 8.759], [1.308, 0.321, 11.376], [6.756, 8.132, 5.573], [6.1, 1.923, 6.328], [9.355, 2.457, 0.86], [8.465, 6.208, 5.235], [5.118, 2.083, 10.135], [2.047, 9.975, 7.197], [6.582, 10.693, 10.872], [3.355, 0.901, 7.491], [8.277, 2.878, 9.591], [6.917, 6.508, 0.06], [10.185, 6.659, 7.622], [11.231, 9.723, 9.012], [6.739, 5.639, 8.982], [4.855, 0.952, 3.893], [11.563, 6.814, 4.818], [0.73, 9.932, 2.896], [9.304, 1.719, 5.731], [8.483, 11.545, 1.706], [8.471, 9.063, 0.351], [2.509, 7.068, 3.74], [11.086, 2.501, 10.309], [4.675, 5.515, 11.064], [4.034, 11.069, 0.609], [7.861, 11.088, 4.744], [11.066, 10.646, 0.847]], "Pb": [[10.061, 2.804, 7.829], [4.505, 9.371, 7.671], [3.749, 8.148, 1.56]], "Ta": [[5.617, 6.88, 9.943], [7.224, 6.917, 3.96], [3.992, 0.364, 2.247], [1.271, 10.683, 1.167], [4.439, 1.221, 5.757], [0.042, 6.039, 6.471], [1.616, 0.099, 6.944]]}}, "notes_on_the_results": {"why_null": "Values of youngs_modulus_gpa, bulk_modulus_gpa and shear_modulus_gpa that aren't known to be sound are left out."}, "run_times": ["r²SCAN response to a field in our DFT code, 8 runs (98 to 103 atoms): 39 to 53 s each on one H100.", "r²SCAN+rVV10 relaxation in our DFT code, 4 runs (98 to 103 atoms): 119 to 600 s each on 8 vCPUs (AMD EPYC, Intel Xeon).", "r²SCAN+rVV10 force constants in our DFT code, along moves proposed by the learned potential PET-MAD-S 1.6, 4 runs (98 to 103 atoms): 177 to 461 s each on 8 vCPUs (AMD EPYC, Intel Xeon)."]}